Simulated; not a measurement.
{"formula": "NaBrO3", "space_group": "P2_13", "property": "relaxed structure and ground state", "method": {"name": "optB86b-vdW", "program": "VASP 6.6.1", "in_general": "The crystal is relaxed with density functional theory in VASP, a plane-wave PAW code, using optB86b-vdW, a nonlocal van der Waals functional, with spin. DFT starts from a learned potential's guess (PET-MAD or PET-OMat) where that lies near the starting structure, and from the starting structure too where the guess goes far. A few collinear magnetic orders are tried wherever a moment survives, and the relaxation keeps the starting symmetry unless such an order lowers it. All this is at 0 K, for perfectly ordered crystals, without zero-point energy, spin–orbit coupling or a Hubbard U. VASP gives the energies, forces and stresses, and our own optimiser moves the atoms and the cell, with the stress corrected for the finite cutoff."}, "values": {"volume_Å3_per_atom": 14.93, "density_g_per_cm3": 3.36, "formation_energy_eV_per_atom": -0.671, "band_gap_eV": 4.42, "least_direct_gap_eV": 4.42, "magnetic_order": "none"}, "structure": {"cell": {"a": 6.684}, "sites": [["Na", "4a", 0.0769, 0.0769, 0.0769], ["Br", "4a", 0.4037, 0.4037, 0.4037], ["O", "12b", 0.008, 0.2169, 0.4]], "relaxed_in": "optB86b-vdW", "starting_structure": "a measured one from the Crystallography Open Database", "before_relaxation": {"space_group": "P2_13", "cell": {"a": 6.707}, "sites": [["Na", "4a", 0.0775, 0.0775, 0.0775], ["Br", "4a", 0.4067, 0.4067, 0.4067], ["O", "12b", 0.0085, 0.2118, 0.4036]]}}, "measured": ["Measured at an unlisted temperature: a = 6.707 Å (Abrahams and Bernstein, Acta Crystallographica B 33, 3601, 1977; COD 2106225). The relaxed volume is 1.0% smaller. In the measured cell, the relaxed fractional coordinates put every atom within 0.05 Å of its measured place."], "notes_on_the_results": {"notes": ["Relaxed NaBrO₃: space group P2_13, 20 atoms in the primitive cell, 14.93 Å³ per atom, 3.36 g/cm³", "Neighbours: Na has 6 O (3 at 2.40 and 3 at 2.48 Å) [NaO₆ octahedron, angles 81 to 106°]. Br has 3 O at 1.69 Å [BrO₃ trigonal pyramid]. O has 1 Br at 1.69 Å and 2 Na at 2.40 and 2.48 Å.", "Formation energy: −0.671 eV per atom, from bcc Na (space group Im-3m), solid Br₂ (space group Cmce) and O₂ molecules.", "Magnetism: no moments survive from a start with parallel spins.", "Band gap (optB86b-vdW): 4.42 eV, direct, at a point near k = (0.4, 0, 0). The valence bands are as high at a point near k = (0.37, 0.03, 0.23), to within 0.01 eV. Here k is in the reciprocal axes of the conventional cell."]}, "run_times": {"this_calculation": ["VASP, optB86b-vdW single point, 2 runs (20 atoms): 43 s (3×3×3 k-mesh, spin-polarised, light settings) and 52 s (5×5×5 k-mesh) on 32 vCPUs.", "The learned potential PET-OMat, finite-difference Hessian to precondition DFT's relaxation (20 atoms): 10 s on 4 vCPUs (AMD EPYC).", "VASP, optB86b-vdW relaxation (20 atoms, 3×3×3 k-mesh, 4 steps): 74 s on 32 vCPUs (AMD EPYC).", "VASP, optB86b-vdW single point with band energies (20 atoms, 32 k-points, bands at 60 k-points): 79 s on 32 vCPUs (Intel Xeon).", "Together these used 2.2 vCPU-hours."]}}